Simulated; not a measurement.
{"formula": "ZrNi", "space_group": "Pmma", "property": "relaxed structure and formation energy", "method": {"name": "r²SCAN", "program": "dft", "known_error": "On alloys and other crystals with few anions or none in our tests, it missed measured formation enthalpies by 0.05 eV per atom and volumes by 1.5% on average. Its competing phases and elements may have used any of our builds. Put on one zero, their energies agreed within 0.13 meV per atom in nine of ten, but about one magnetic run in fifty ended in another state."}, "notes": ["A learned potential took the relaxation's first steps, and DFT finished it. No distortion of lower symmetry was looked for, except any that an order of spins or orbitals brings, so the crystal may be unstable against one.", "The hull is built from a list of measured and predicted phases of these elements, in the same method. Most of those were relaxed by a learned potential and then loosely by DFT, which in a few left the potential's cell as it was.", "In our tests the cohesive energies of 22 transition metals missed by 0.4 eV per atom on average, and a compound carries its elements' errors in proportion.", "The states at the Fermi level are averaged over about 0.1 eV.", "The formation energy is relative to ω-Zr (lower in r²SCAN than its usual form) and ferromagnetic fcc Ni."], "values": {"formation_energy_eV_per_atom": -0.38, "energy_above_hull_meV_per_atom": 75, "cohesive_energy_eV_per_atom": 5.55, "band_gap_eV": 0.0, "states_at_fermi_level_per_eV_per_atom": 0.53, "unenhanced_sommerfeld_coefficient_mJ_per_K2_per_mol_of_atoms": 1.24, "density_g_per_cm3": 7.57, "volume_Å3_per_atom": 16.45, "magnetic_order": "none", "dimensions_of_bonding": 3, "is_polar": false, "nearest_neighbours_Å": {"Zr–Ni": 2.67}, "neighbours": {"Zr": "8 Ni (6 at 2.67 and 2 at 3.23 Å) and 6 Zr (4 at 3.14 and 2 at 3.38 Å)", "Ni": "8 Zr (6 at 2.67 and 2 at 3.23 Å) and 4 Ni (2 at 2.68 and 2 at 3.14 Å) [distorted anticuboctahedron]"}, "lowest_mixture_of_other_formulas": [{"formula": "Zr7Ni10", "space_group": "Cmce", "share_of_atoms": 0.654, "formation_energy_eV_per_atom": -0.432, "structure_is_from": "the Materials Project"}, {"formula": "Zr2Ni", "space_group": "I4/mcm", "share_of_atoms": 0.346, "formation_energy_eV_per_atom": -0.305, "structure_is_from": "the Materials Project"}], "energy_above_that_mixture_meV_per_atom": 8}, "measured": ["Measured on NiZr (CrB type, Cmcm): Sommerfeld coefficient 2 mJ/(K²·mol of atoms).", "Measured on NiZr (CrB type, Cmcm): band gap 0 eV (a metal, no gap).", "Measured on NiZr (B33 (CrB type), Cmcm): cohesive energy 5.88 eV per atom.", "Measured on ZrNi (Cmcm): formation enthalpy -101 kJ/mol, or -0.523 eV per atom (give or take 0.016, by direct synthesis calorimetry).", "Measured on NiZr (Cmcm): formation enthalpy -101 kJ/mol, or -0.5234 eV/atom (298 K, direct synthesis calorimetry).", "Measured on ZrNi (Cmcm): formation enthalpy -97.1 kJ/mol (powder, calorimetry).", "Measured on ZrNi (Cmcm): volume 16.65 Å³/atom (diffraction)."], "structure": {"cell": {"a": 4.203, "b": 3.142, "c": 4.982}, "sites": [["Zr", "2e", 0.25, 0, 0.2342], ["Ni", "2f", 0.25, 0.5, 0.6674]], "relaxed_in": "r²SCAN", "before_relaxation": {"source": "a calculated one from the Open Quantum Materials Database", "space_group": "Pmma", "cell": {"a": 4.334, "b": 3.158, "c": 4.875}, "sites": [["Zr", "2e", 0.25, 0, 0.2343], ["Ni", "2f", 0.25, 0.5, 0.6808]]}}, "notes_on_the_results": {"notes": ["The crystal lies 75 meV per atom above another structure of this formula, a measured one (COD 2310219) in space group Cmcm. That structure has a formation energy of −0.456 eV per atom and 16.6 Å³ per atom, and is listed with 4 atoms in its primitive cell. On its own mesh of k-points, that structure's gap is zero in r²SCAN.", "The relaxed crystal is itself among the listed phases, one built by analogy.", "No lower state came from starting with parallel or opposed spins."]}, "run_times": {"relaxation_and_ground_state": ["The learned potential PET-OMat, first guess at the structure, which DFT may not use (4 atoms): 9 s on 4 vCPUs (Intel Xeon).", "r²SCAN single point, 11 runs: from 7 s (4 atoms, 480 k-points, light settings) to 31 s (8 atoms, 252 k-points, spin-polarised, light settings) on 4 vCPUs (Intel Xeon), summing to 3.0 min.", "r²SCAN relaxation (4 atoms, 588 k-points, 6 steps): 14 s on 4 vCPUs (Intel Xeon).", "r²SCAN relaxation (4 atoms, 3,240 k-points, 5 steps): 14 s on 16 vCPUs (Intel Xeon).", "r²SCAN single point with band energies (4 atoms, 672 k-points, bands at 510 k-points): 21 s on 4 vCPUs (Intel Xeon).", "Together these used 19 vCPU-minutes."]}}